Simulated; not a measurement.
{"material": "amorphous SiO₂/largely crystalline HfO₂ with an oxide layer of 75% Mo and 25% Sc", "family": "dipole layers between amorphous silica and largely crystalline hafnia", "design": {"dopant": "Sc", "codopant": "Mo", "share": 75}, "added_cations_1e14_per_cm2": {"Mo": 5.44, "Sc": 1.81}, "method": "Learned potentials made this structure. NEP89 quenched the two films, and PET-MAD relaxed them, and then, with every mass set to 25 u, melted the middle of the stack at 5000 K, held it at 3200 K for 4.5 ps, cooled it to 1400 K in 9 ps and then to 100 K, and relaxed it. r²SCAN at 500 eV (PAW, Γ point, dipole correction) then relaxed it for up to 12 steps, towards 0.12 eV/Å. Atoms tagged 0 stayed where the potentials put them, and those tagged 2 moved as one body. The undoped stacks' and crystalline oxides' values were calculated beforehand in the DFT code, with the same PAW files. A threshold shift is the vacuum step of a blank, which is the same stack with a layer of HfO₂, less this stack's.", "check_against_measurements": "This method missed its check: for six elements, differences between mean shifts were 0.32 V off, where 0.25 was allowed and predicting no change gives 0.44. That supports a large change's direction, and not its size. The other quantities are unchecked. No measured shift was compared for Mo. Measured with Sc alone, in other stacks: −0.05 V for a whole film of its oxide, with fixed charge taken out (Adachi et al., ECS Transactions 11(4), 157, 2007).", "limits": "There is no silicon channel, gate metal or fixed charge, and the layer was put at the interface by hand. The potentials have no explicit long-range electrostatics. PET-MAD's energies favour large dipoles more than r²SCAN's do, so it probably exaggerates differences between layers. The slab's free faces can set its gap. The melt's height is fixed by an assumed volume for each oxide, which the added thickness mostly repeats.", "note": "This is one small glass. Its step scatters from glass to glass by 0.6 to 1.2 V, depending on the layer, so only the mean of many is a prediction. A state's shares are as the DFT code divides it among the atoms, and another division would give other shares.", "zero_of_the_shifts": "The blank only adds HfO₂ to HfO₂, which should shift nothing, yet its vacuum step lies 0.26 ± 0.05 V from that of the stack with no layer, for an unknown cause. So the zero of these shifts is unsure by about that much, and those from the blank were mostly more negative than the measured ones. This layer's mean shift is negative from the blank and positive from the stack with no layer, so the calculation doesn't show which way it moves a threshold.", "threshold_shift_of_all_cells_V": {"mean": -0.142, "standard_error": 0.07, "cells": 127, "mean_from_the_stack_with_no_layer": 0.121}, "r2SCAN": {"vacuum_step_hafnia_less_silica_eV": -0.632, "slab_gap_eV": 2.453, "highest_filled_state_shares": {"Si": 0.0, "O": 0.93, "Hf": 0.07, "Mo": 0.0, "Sc": 0.0}, "lowest_empty_state_shares": {"Si": 0.0, "O": 0.36, "Hf": 0.04, "Mo": 0.59, "Sc": 0.01}, "threshold_shift_V": -1.342, "largest_force_left_eV_per_angstrom": 0.439, "dopants": {"Mo": {"effective_coordination_number": 4.17, "oxygen_bond_angstrom": 1.8, "share_of_its_oxygens_on_Si": 0.04, "share_of_its_oxygens_on_Hf": 0.6}, "Sc": {"effective_coordination_number": 5.73, "oxygen_bond_angstrom": 2.094, "share_of_its_oxygens_on_Si": 0.17, "share_of_its_oxygens_on_Hf": 0.25}}, "Si_O_Si_bridges": 47, "oxygens_on_one_Si": 3, "O_O_bonds": 0}, "structure_from_the_learned_potentials": {"cell_angstrom": [10.5, 10.5, 30.0], "elements": "Si Si O O O Si O Si Si O O Si O O Si O O O O O O Si O O Si Si Si Si O O O Si O O O O Si O Si O O O O O Si O O O Si O O Si O Si O O Si O O O Si O Si O O O O O Si O Si O O O O Hf O Hf O Hf O O Hf O Hf Hf O O Hf O O O Hf O Hf O Hf O O O Hf O Hf O Hf Hf O Hf O O O O O O O O O O O O Hf O O O O Hf Hf O O Hf O O O Hf Hf Hf O Hf O O Hf O O O Mo O O O O O Mo O Mo O Mo O Mo O O O O O O O Mo O O O O Sc O O Sc", "tags": "01101100010001111011011010111101100111011111110010010011101000001100010021211111222212222112121221111122111221211121212122121212122221222111221111111111111111111111111111111", "positions_angstrom": [[5.265, 9.789, 6.14], [7.614, 5.722, 9.138], [1.239, 6.164, 13.468], [4.364, 3.748, 6.544], [8.725, 5.365, 10.286], [1.147, 4.697, 12.771], [2.082, 4.79, 7.195], [4.171, 7.804, 8.153], [0.012, 1.104, 6.866], [4.19, 9.859, 11.552], [4.382, 6.175, 7.872], [0.307, 8.926, 5.875], [2.952, 1.602, 7.35], [10.458, 1.382, 12.833], [9.396, 8.384, 11.342], [8.084, 2.63, 13.079], [6.602, 5.362, 12.208], [5.263, 8.869, 7.517], [9.637, 3.018, 10.93], [9.625, 9.642, 12.329], [6.665, 4.502, 8.665], [4.125, 8.288, 11.311], [1.787, 2.935, 9.077], [0.81, 10.486, 5.978], [0.439, 10.334, 13.249], [8.231, 9.89, 6.112], [1.37, 7.541, 12.593], [6.727, 6.807, 11.503], [2.539, 3.988, 13.137], [1.67, 10.239, 12.14], [0.596, 0.721, 8.365], [5.784, 4.009, 11.823], [10.348, 3.922, 13.322], [3.448, 6.298, 5.504], [4.139, 8.991, 5.214], [8.014, 7.672, 12.012], [2.97, 0.415, 11.515], [6.647, 2.953, 10.871], [2.056, 1.378, 8.683], [2.87, 7.581, 12.021], [9.161, 8.406, 9.726], [6.641, 10.373, 13.014], [6.622, 6.758, 9.912], [6.805, 9.418, 15.83], [10.074, 4.433, 10.271], [3.405, 1.715, 12.332], [1.498, 8.148, 5.084], [10.365, 4.466, 8.671], [9.643, 2.685, 12.528], [6.758, 9.815, 5.453], [2.825, 8.132, 7.294], [5.8, 3.464, 9.548], [8.307, 6.558, 7.964], [2.994, 7.885, 5.687], [4.068, 7.981, 9.737], [2.777, 0.671, 9.917], [3.625, 2.831, 13.47], [8.932, 0.849, 6.503], [0.257, 7.51, 11.437], [9.318, 9.075, 5.186], [3.603, 5.219, 6.764], [0.397, 2.699, 6.756], [4.455, 2.186, 7.151], [5.073, 0.924, 6.314], [4.75, 4.295, 10.537], [0.857, 4.915, 11.166], [5.297, 2.321, 8.55], [10.45, 8.149, 7.293], [1.056, 3.74, 7.865], [5.494, 7.733, 12.057], [9.045, 8.014, 8.123], [8.076, 9.159, 7.545], [1.962, 5.493, 24.856], [0.652, 10.106, 18.895], [8.958, 5.492, 24.853], [7.122, 0.136, 20.675], [5.826, 6.944, 14.822], [3.592, 5.12, 20.688], [8.7, 0.488, 14.733], [5.692, 2.951, 19.532], [8.951, 2.683, 24.912], [1.956, 0.242, 24.862], [0.209, 1.534, 24.49], [0.213, 0.28, 22.907], [5.528, 8.112, 19.499], [8.964, 9.372, 23.393], [8.962, 0.244, 24.864], [0.208, 3.007, 23.104], [3.71, 6.782, 24.489], [4.702, 4.671, 16.287], [5.463, 4.135, 21.255], [5.459, 7.932, 24.916], [7.14, 5.592, 20.734], [5.455, 0.242, 24.849], [6.693, 0.606, 17.285], [7.217, 0.275, 22.906], [1.96, 4.12, 23.385], [8.979, 10.074, 21.148], [1.895, 4.298, 21.377], [5.09, 6.47, 20.521], [0.339, 5.655, 20.839], [4.705, 10.252, 16.888], [8.955, 4.118, 23.387], [7.196, 5.529, 22.906], [0.325, 0.59, 20.667], [3.6, 0.155, 20.789], [7.387, 1.622, 19.266], [5.453, 4.122, 23.389], [1.962, 2.684, 24.913], [1.799, 9.464, 21.241], [1.96, 7.934, 24.914], [6.219, 1.517, 15.277], [2.365, 6.657, 20.414], [4.976, 7.249, 17.622], [7.214, 8.253, 23.104], [9.001, 4.836, 21.233], [5.455, 5.49, 24.867], [5.28, 1.358, 20.695], [3.698, 0.273, 22.901], [6.56, 9.786, 18.868], [5.46, 9.364, 23.385], [5.452, 2.682, 24.913], [3.129, 6.868, 15.44], [3.711, 8.249, 23.096], [7.872, 7.275, 17.378], [3.705, 1.533, 24.482], [1.629, 8.275, 19.455], [3.707, 2.997, 23.088], [5.179, 2.053, 17.754], [7.209, 6.782, 24.49], [0.213, 8.253, 23.094], [0.214, 5.53, 22.901], [7.202, 3.002, 23.094], [3.578, 3.009, 16.997], [0.212, 6.786, 24.484], [1.961, 9.37, 23.387], [3.714, 5.526, 22.905], [0.323, 0.159, 16.882], [7.798, 2.382, 17.036], [8.496, 7.922, 14.69], [7.205, 1.536, 24.485], [8.965, 7.932, 24.916], [7.343, 7.365, 20.02], [7.22, 4.209, 19.249], [8.41, 8.529, 16.394], [9.756, 2.187, 19.913], [0.831, 4.691, 19.14], [3.625, 9.14, 19.411], [10.46, 7.402, 20.047], [10.4, 5.954, 15.978], [0.712, 5.232, 17.418], [2.16, 1.43, 20.529], [4.694, 6.432, 16.073], [1.895, 4.169, 16.655], [7.349, 1.181, 13.99], [9.358, 4.504, 17.796], [8.941, 2.839, 18.337], [3.6, 2.35, 15.011], [10.286, 2.049, 17.428], [5.54, 9.371, 21.251], [0.776, 0.229, 14.873], [8.702, 10.323, 17.242], [10.281, 8.639, 16.572], [2.341, 1.323, 16.983], [3.263, 10.448, 15.946], [2.166, 9.185, 16.621], [3.914, 3.949, 18.98], [3.708, 10.021, 14.354], [5.125, 3.432, 13.16], [6.776, 8.544, 13.932], [0.961, 8.583, 13.77], [1.564, 6.83, 17.714], [1.14, 7.522, 15.573]]}, "structure_after_r2SCAN": {"cell_angstrom": [10.5, 10.5, 30.0], "elements": "Si Si O O O Si O Si Si O O Si O O Si O O O O O O Si O O Si Si Si Si O O O Si O O O O Si O Si O O O O O Si O O O Si O O Si O Si O O Si O O O Si O Si O O O O O Si O Si O O O O Hf O Hf O Hf O O Hf O Hf Hf O O Hf O O O Hf O Hf O Hf O O O Hf O Hf O Hf Hf O Hf O O O O O O O O O O O O Hf O O O O Hf Hf O O Hf O O O Hf Hf Hf O Hf O O Hf O O O Mo O O O O O Mo O Mo O Mo O Mo O O O O O O O Mo O O O O Sc O O Sc", "tags": "01101100010001111011011010111101100111011111110010010011101000001100010021211111222212222112121221111122111221211121212122121212122221222111221111111111111111111111111111111", "positions_angstrom": [[5.265, 9.789, 6.14], [7.586, 5.742, 9.147], [1.068, 6.1, 13.409], [4.364, 3.748, 6.544], [8.69, 5.333, 10.273], [0.975, 4.612, 12.775], [2.082, 4.79, 7.195], [4.171, 7.804, 8.153], [0.012, 1.104, 6.866], [4.152, 9.788, 11.576], [4.382, 6.175, 7.872], [0.307, 8.926, 5.875], [2.952, 1.602, 7.35], [10.38, 1.322, 12.713], [9.38, 8.3, 11.298], [7.977, 2.451, 13.002], [6.49, 5.322, 12.246], [5.263, 8.869, 7.517], [9.524, 2.954, 10.845], [9.575, 9.585, 12.258], [6.665, 4.502, 8.665], [4.087, 8.215, 11.305], [1.786, 2.929, 9.08], [0.81, 10.486, 5.978], [0.388, 10.272, 13.096], [8.231, 9.89, 6.112], [1.327, 7.462, 12.541], [6.736, 6.77, 11.567], [2.317, 3.86, 13.213], [1.618, 10.175, 11.992], [0.596, 0.721, 8.365], [5.616, 4.01, 11.846], [10.141, 3.855, 13.266], [3.448, 6.298, 5.504], [4.139, 8.991, 5.214], [8.116, 7.484, 11.94], [2.945, 0.352, 11.442], [6.504, 2.948, 10.917], [2.056, 1.378, 8.683], [2.861, 7.476, 12.044], [9.154, 8.423, 9.694], [6.675, 10.219, 13.037], [6.586, 6.733, 9.957], [6.123, 9.389, 15.947], [10.008, 4.382, 10.246], [3.33, 1.666, 12.252], [1.498, 8.148, 5.084], [10.365, 4.466, 8.671], [9.515, 2.598, 12.436], [6.758, 9.815, 5.453], [2.825, 8.132, 7.294], [5.757, 3.492, 9.553], [8.307, 6.558, 7.964], [2.994, 7.885, 5.687], [4.017, 7.964, 9.729], [2.826, 0.62, 9.849], [3.438, 2.723, 13.462], [8.932, 0.849, 6.503], [0.29, 7.488, 11.321], [9.318, 9.075, 5.186], [3.603, 5.219, 6.764], [0.397, 2.699, 6.756], [4.455, 2.186, 7.151], [5.073, 0.924, 6.314], [4.664, 4.328, 10.498], [0.786, 4.811, 11.161], [5.297, 2.321, 8.55], [10.45, 8.149, 7.293], [1.056, 3.74, 7.865], [5.463, 7.704, 12.053], [9.045, 8.014, 8.123], [8.076, 9.159, 7.545], [1.262, 5.394, 24.735], [0.01, 10.041, 18.684], [8.258, 5.393, 24.732], [6.434, 0.043, 20.585], [5.22, 6.752, 14.755], [2.902, 5.02, 20.572], [8.706, 0.476, 14.917], [5.054, 2.869, 19.449], [8.251, 2.584, 24.791], [1.257, 0.143, 24.741], [-0.491, 1.435, 24.369], [-0.487, 0.181, 22.786], [4.837, 8.014, 19.4], [8.265, 9.272, 23.272], [8.263, 0.144, 24.743], [-0.492, 2.908, 22.983], [3.01, 6.683, 24.368], [4.096, 4.438, 16.143], [4.788, 4.052, 21.136], [4.76, 7.833, 24.795], [6.456, 5.53, 20.626], [4.756, 0.143, 24.728], [6.078, 0.541, 17.254], [6.518, 0.176, 22.785], [1.261, 4.021, 23.264], [8.297, 9.995, 21.02], [1.198, 4.217, 21.25], [4.407, 6.383, 20.436], [-0.345, 5.592, 20.72], [4.044, 10.426, 16.752], [8.256, 4.019, 23.266], [6.496, 5.43, 22.785], [-0.347, 0.464, 20.52], [2.913, 0.051, 20.669], [6.763, 1.577, 19.26], [4.753, 4.023, 23.268], [1.262, 2.585, 24.792], [1.102, 9.366, 21.102], [1.26, 7.835, 24.793], [6.05, 1.424, 15.084], [1.701, 6.558, 20.236], [4.482, 7.016, 17.572], [6.515, 8.154, 22.983], [8.323, 4.765, 21.09], [4.755, 5.391, 24.746], [4.573, 1.265, 20.568], [2.998, 0.174, 22.78], [5.842, 9.73, 18.797], [4.761, 9.265, 23.264], [4.753, 2.583, 24.792], [2.58, 6.709, 15.486], [3.011, 8.15, 22.975], [7.587, 7.284, 17.285], [3.005, 1.434, 24.361], [0.95, 8.169, 19.303], [3.007, 2.898, 22.967], [4.635, 2.06, 17.637], [6.509, 6.683, 24.369], [-0.487, 8.154, 22.973], [-0.485, 5.431, 22.78], [6.503, 2.903, 22.973], [2.922, 2.864, 16.96], [-0.487, 6.687, 24.363], [1.262, 9.271, 23.266], [3.014, 5.427, 22.784], [-0.198, 0.267, 16.734], [7.177, 2.332, 17.027], [7.606, 8.007, 14.569], [6.506, 1.437, 24.364], [8.265, 7.833, 24.795], [6.661, 7.298, 19.903], [6.591, 4.14, 19.133], [7.909, 8.57, 16.256], [9.136, 2.132, 19.802], [0.149, 4.69, 18.975], [2.944, 9.041, 19.279], [9.79, 7.371, 19.998], [9.863, 5.933, 15.726], [0.014, 5.144, 17.23], [1.467, 1.323, 20.425], [4.146, 6.205, 16.023], [1.287, 4.106, 16.551], [7.338, 1.03, 13.999], [8.699, 4.476, 17.558], [8.284, 2.838, 18.298], [3.254, 2.042, 14.926], [9.648, 2.049, 17.333], [4.833, 9.276, 21.15], [0.859, 0.241, 14.672], [8.064, 10.25, 17.248], [9.78, 8.794, 16.143], [1.716, 1.239, 16.899], [2.738, 10.334, 15.624], [1.787, 9.082, 16.445], [3.229, 3.812, 18.884], [3.671, 9.571, 14.334], [4.886, 3.45, 13.165], [5.744, 8.678, 14.127], [0.868, 8.537, 13.667], [0.805, 6.811, 17.58], [0.652, 7.465, 15.488]]}, "run_times": ["melt and quench of 2 cells with the learned potential PET-MAD, 64 runs (173 atoms): 3,276 to 6,754 s each on 4 vCPUs (AMD EPYC).", "r²SCAN relaxation, 128 runs (173 atoms): 110 to 1,056 s each on 16 vCPUs (AMD EPYC, Intel Xeon).", "HSE06 single point, 4 runs (173 atoms): 512 to 878 s each on 16 vCPUs (AMD EPYC, Intel Xeon)."]}